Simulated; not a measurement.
{"formula": "MgCuAs", "space_group": "P4/nmm", "property": "electric field gradients and quadrupole couplings", "method": {"name": "r²SCAN", "program": "dft", "known_error": "In our tests on 74 crystals, 83 quadrupole couplings of various elements lay typically 10% from the measured ones, and within 25% four times in five, though small ones can be far off."}, "notes": ["The gradients are for atoms at rest. Vzz is the tensor's principal value of largest size. A coupling is the size of eQVzz/h, for the isotope's tabulated quadrupole moment Q (Stone, IAEA, INDC(NDS)-0833, 2021).", "The remaining notes are on the crystal's structure and ground state.", "A real form can lie above another if it is made at high pressure or temperature. DFT can also misrank two forms, as r²SCAN puts rutile above anatase, and hcp Co above bcc."], "caution": "The crystal's structure or ground state is in some doubt; see the notes after the results.", "values": {"sites": {"Mg": {"Vzz_1e21_V_per_m2": -0.39, "asymmetry": 0.0, "isotope": "25Mg", "quadrupole_coupling_size_MHz": 1.88, "highest_NQR_line_MHz": 0.563}, "Cu": {"Vzz_1e21_V_per_m2": -0.66, "asymmetry": 0.0, "Vzz_axis": "along c", "isotope": "63Cu", "quadrupole_coupling_size_MHz": 3.54, "highest_NQR_line_MHz": 1.77}, "As": {"Vzz_1e21_V_per_m2": 3.23, "asymmetry": 0.0, "isotope": "75As", "quadrupole_coupling_size_MHz": 24.3, "highest_NQR_line_MHz": 12.2}}}, "structure": {"origin_choice": 2, "cell": {"a": 3.961, "c": 6.265}, "sites": [["Mg", "2c", 0.25, 0.25, 0.321], ["Cu", "2a", 0.75, 0.25, 0], ["As", "2c", 0.25, 0.25, 0.7466]], "relaxed_in": "r²SCAN", "starting_structure": "a calculated one from the Materials Project"}, "ground_state": {"method": "r²SCAN", "program": "dft", "energy_above_hull_meV_per_atom": 22, "magnetic_order": "none"}, "notes_on_the_results": {"notes": ["By Löwdin's projections, Cu's d orbitals hold 9.82 electrons, and dxy + dx²−y² − (dxz + dyz)/2 − dz² is 0.00, with z along the axis of Vzz. These counts move charge from anions to cations, so they compare only between sites with like neighbours, and to about 0.03 electron. A positive imbalance makes Vzz more positive, but uneven p orbitals, which aren't counted, often outweigh it.", "The remaining notes are on the crystal's structure and ground state.", "Another structure of this formula, in space group Pnma, lies 7 meV per atom below the crystal.", "In r²SCAN, a gap as narrow as this crystal's is often half the real one, or less."]}, "run_times": {"this_property": ["r²SCAN single point with electric field gradients (6 atoms, 384 k-points): 5 s on 4 vCPUs (AMD EPYC).", "r²SCAN single point (6 atoms, 384 k-points): 6 s on 4 vCPUs (AMD EPYC).", "Together these used 44 vCPU-seconds."]}}